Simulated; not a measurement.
{"film": "Ir", "face": "Ir(100)", "precursor": "Ir(EtCp)(cod)", "co_reactants": ["O3"], "abbreviations": {"EtCpH": "1-ethylcyclopentadiene, C7H10", "EtCp": "ethylcyclopentadienyl, C7H9", "cod": "1,5-cyclooctadiene, C8H12"}, "about": "A calculated cycle of thermal atomic layer deposition (ALD), in growth on one face of the film itself, so it says nothing of nucleation on another material. Its values are calculated, and use a measurement only where they say so. The precursor and the process may never have been tried, and volatility wasn't calculated. * marks an adsorbed species, (g) a gas and (s) a solid. Formulas show which atoms are joined, and no multiple bonds.", "caveat": "In rev-vdW-DF2's tests of this slab with Cl, CO and an adatom, a finer k-mesh than the energies' moved an energy of adsorption by up to 0.009 eV (0.5%), a wider cell (where the site was the same) by 0.02 eV (0.9%), and more held layers by 0.06 eV (3.3%), where the percentages are of those energies' mean size. This face is as it was cut. A real clean Ir(100) takes on a denser, nearly hexagonal top layer, which many adsorbates undo, and which wasn't calculated.", "series": ["Thermal ALD on Ir(100) with O3, in which the metal's precursor changes", "Thermal ALD on Ir(100) from Ir(EtCp)(cod), in which the co-reactant changes", "Thermal ALD from Ir(EtCp)(cod) and O3, in which the film or its face changes"], "conditions": "Ir(EtCp)(cod) at 10 Pa for 2 s, then O3 at 100 Pa for 10 s, each followed by 5 s in vacuum.", "method": {"slab": "The slab was cut from the crystal at rev-vdW-DF2's lattice (a = 3.859 Å), and is 7.7 Å thick, with its lowest 60% of atoms held. In rev-vdW-DF2 its surface energy is 22% above that of the lowest face that was tried, (111).", "dft": "Plane-wave PAW DFT in our DFT code. Each adsorbed fragment and each step was calculated alone on a slab about 11 to 14 Å wide. Learned potentials proposed poses and paths, and rev-vdW-DF2 gave the structures and the adsorbates' harmonic vibrations. r²SCAN+rVV10, optB88-vdW and RPBE are single points on those. optB88-vdW is close kin to rev-vdW-DF2, so their agreement shows little. RPBE has no dispersion, and can leave a molecule unbound on those structures, which acts as a false barrier to its landing, so its kinetics means little for bulky precursors.", "network": "The steps were listed by rule: the loss of each ligand, the scissions of small fragments, chosen transfers of H and of ligands, and the ways to volatile products. A step outside that list may be faster. A metal complex or silane that any of our cycles doses is taken only in the pose in which it lands, even where a step makes it on the face. Some have a form that is lower by 0.2 to about 2 eV, so such a step can be far too slow. A larger ligand breaks down only by the one or two routes that a rough search with the learned potential PET-MAD found easiest, and takes H in one order. That choice matters: for one Ru precursor, adding other cycles' carbon fragments cut the growth 7 to 600 times, and the precursor's own deposition thousands of times.", "rates": "Harmonic transition-state theory, on the adsorbates' own modes less a saddle's lowest, with those under 50 cm⁻¹ raised to that, and ideal gases with their full entropy. There's no tunnelling, and equivalent paths count once. Diffusion and a molecule's landing in its adsorbed state are assumed to have no barrier. An atom joins or leaves a solid, with no barrier, as a bare adatom. On a flat face a lone one usually lies well above the solid, so the last ligand may leave more easily at a real step or island. A metal atom can also do so with one of the face's O, as at a kink, and in a further run with one halogen. Either can give etching, which may or may not be real. Where DFT's layers of a compound film's own elements, or of Al or Zn, gather into islands, atoms also pass straight between those and the solids, which can speed etching as well as growth, though a step's values are a lone adatom's. Other atoms first have to leave theirs.", "simulation": "Our own mean-field rate equations, with 15 sites a nm² and nothing fitted to measurements, ran from the clean face for up to 100 cycles. Residues can go on building up for thousands, so even a growth that isn't marked as still changing may later fall, or stop. By-products never return, one with a metal, Si or B but no C or H leaves no faster than its vapour pressure in that functional allows (where it isn't also a reactant, and the calculated solids and 100 Pa of O2 can make it up; RPBE's is often many powers of ten above the others', and can give false etching), and the face keeps its structure. In a cycle, residues stay on top and block the face, and a solid that their chemical potentials favour is only noted. The precursor was also run by itself, on the steps that all its cycles on this face share, and once more with its metal's carbides, nitrides, oxides and phosphides free to grow and one atomic layer of the film within reach. Any carbon of its own can also become graphite, with no barrier, in a third such run, and in no other. In those three its own O, and its N except on a nitride, are crowded as its other fragments are. No other solid has a surface of its own, so the model can miss the growth of an oxide that ends a real window. The cycles ended sooner only where they repeated exactly, or were very slow to integrate. Any others are marked as still changing if their deposit varied by over 5% plus 0.005 atoms a nm² in the last 30, unless they swing. A swing's mean can depend on the time steps. Bare foreign adatoms that are under 1e-20 a site name no solid, unless the face also holds islands of them, or bare carbon chains.", "crowding": "A fragment's binding weakens as in DFT's layers of it, or of one with the same two or more atoms other than H, and steeply beyond the densest, which a small cell can make too sharp for a large ligand. Any other, and NH3, is raised by the layer's spreading pressure times its van der Waals footprint, and if it's volatile by at most its binding. Any attraction in DFT's layers is left out, unless single atoms gather into islands. A gas with a calculated vapour pressure counts as volatile above 1e-4 Pa, a sharp switch that can itself start or stop the growth. Only this cycle's own layers lend their curves, so another cycle on this face may crowd the same fragment differently. A molecule that may lie on top of the layer takes almost no room, so one that evaporates slowly can pile up past a layer. A metal complex's saddle is raised as its reactants are, and any other by the mean of its two sides. There are no hydrogen bonds between unlike species, so NH3 and H2O are hindered too much. In 5678 of our rev-vdW-DF2 calculations of a fragment or a saddle in a layer of another, made after this rule was chosen, the mean rise was 0.52 eV, and 0.80 eV by this rule, whose mean error was 0.50 eV (77% of the rises' mean size). 40% of those layers were of O, CO, Cl or F, and 75% on pure metals. A full layer can jam, since a step's products need their whole size in it, which can give a false lack of growth. Growth can be very sensitive to those sizes: making one residue 7% smaller cut one cycle's a hundredfold, and giving fragments that differ only in H their own sizes, in place of one, moved some onsets by over 200 K, in several functionals alike. The model also assumes that H crowds only H, that bare metal atoms crowd only each other, that a co-reactant's own O, N, halogen, Si, B, Al or Zn species crowd only each other (but for O beside a halide or oxide precursor), and that all the rest crowd each other. In DFT's layers those groups do crowd each other. The assumption stands in for a real layer's defects and for reactions on top of it, so the groups' amounts can add up to more than a real face holds. One further run has a single group. Where a layer was calculated in two cells, and its lone fragment binds more strongly in the wider one than in the narrower, that gain is left out, as is any smaller repulsion."}, "checks_against_measurements": ["This model missed our pass mark against published processes (70% of each outcome right, and temperatures within 50 K, better than guessing their median and 75% in order). So did an earlier version, whose cases guided its changes. It ran at its own doses, on flat faces, and is fitted to no case, but wasn't built blind to any. Growth counted, self-limited or not, at any temperature that the paper tried, unless one foreign solid stayed favoured. The figures are rev-vdW-DF2's. Its new cases are too few for a pass. Of 6 processes that grew the metal, it grew it in 3, but all of those are just old cases with one more dose. In 6 that grew an oxide or a nitride, it grew no metal, but nothing else either. For 7 precursors, its temperatures of decomposition were a mean 219 K from the published ones (42% of the absolute temperature; +162 K with its sign), or 120 K (23%; +40 K) if their carbon can become graphite, against 85 K for guessing their median. Many of the published ones are only upper bounds, and one is disputed. On the old cases, which are no test of the changes, it grew the metal in 19 of the 24 that did (RPBE in 4, and rev-vdW-DF2 in 2 if every adsorbate crowds every other), and wrongly in 3 of the 11 that didn't. It was off by 78 K (16%; +58 K) in 18 lowest reported temperatures of growth, against 47 K for guessing, and by 267 K (50%; +255 K) in 8 of decomposition, or 126 K (24%; +37 K) with graphite, against 86 K. Temperatures outside 50 to 650 °C count as those ends, and without graphite 9 of the 15 precursors didn't decompose below 650 °C. Most of the processes that grew the metal burn the ligands of Ru, Rh or Ir, and none confirms the model's growth from a chloride, or of a silicide or an aluminide.", "The model also missed our pass mark on published processes for Co, Cu, Ni, Pt, W and four nitrides, with no silicide or aluminide among them. They were listed beforehand, but the model was then changed after runs on closely related cycles, and a few weren't calculated. In rev-vdW-DF2 it grew the metal in 13 of 15 that did (7 if every adsorbate crowds every other, and 4 in RPBE), though two of those were only a Cu precursor's own decomposition. The count stayed at 13 until more of nitrogen's steps were added, which made it 14, but that came after these results had been seen, so the gain is no test. It grew the metal in just 2 of 12 more that had been set aside as poorer tests. It grew a conducting nitride in 2 of 10 that did, and only from 450 °C. Of 28 that gave an oxide, another nitride or nothing, it wrongly grew the conductor in 11 (4 with that crowding), and nothing in 14. With O₂ or O₃ as the only co-reactant, all 12 processes of Co, Cu, Ni and W really gave oxides, but it gave the metal in 7. It was off by a mean 122 K (23% of the absolute temperature; +89 K with its sign) in 11 lowest reported temperatures of growth, most of all on the nitrides, against 79 K for guessing their median. In 11 temperatures of decomposition, many only bounds and none on Cu or Ni, it was off by 264 K (51%; +264 K), or 135 K (26%; +84 K) with graphite, against 66 K. Those figures count as 650 °C the 2 that didn't grow below that, and the 7 that didn't decompose (1 with graphite).", "Against the tabulated enthalpies of 26 whole reactions of 12 precursors (halides, carbonyls and RuO₄), for each molecule of precursor, the mean absolute error was 1.57 eV (47% of the mean size) in rev-vdW-DF2, 1.59 (47%) in r²SCAN+rVV10, 1.94 (57%) in optB88-vdW and 1.76 (52%) in RPBE. Every one was too far uphill in every method, so the methods' spread doesn't show this error. VASP repeated three of them in all but RPBE, and was a further 0.05 to 0.36 eV uphill (2% to 13% of the error). In rev-vdW-DF2, 93 differences between them of over 0.3 eV (5.1 on average) were 15% off, and 95% had the right sign. So rev-vdW-DF2 missed our pass mark (0.5 eV and 15%). For 3 that burn two precursors' ligands, the mean absolute error was 5.53 eV (8.9% of the mean size) in rev-vdW-DF2, 4.46 (7.1%) in r²SCAN+rVV10, 5.67 (9.1%) in optB88-vdW and 4.88 (7.8%) in RPBE. So rev-vdW-DF2 missed our pass mark (the same).", "Against 15 barriers of small molecules on Ru, Rh, Ir and NiAl, derived from measurements (three are those of functionals that match molecular beams, one of them RPBE), the mean absolute error was 0.41 eV (46% of the mean size) in rev-vdW-DF2, 0.50 (55%) in r²SCAN+rVV10, 0.35 (39%) in optB88-vdW and 0.16 (18%) in RPBE. On average rev-vdW-DF2 put the 7 from the gas 0.56 eV (77%) too low, the 5 splittings on the surface 0.29 eV (31%) too low and the 3 recombinations 0.28 eV (22%) too high. In rev-vdW-DF2, 29 differences between them of over 0.2 eV (0.87 on average) were 58% off, and 86% had the right sign. So rev-vdW-DF2 missed our pass mark (0.2 eV and 25%, with differences under 50% off and 85% right in sign). RPBE met it. Trends between faces are barely tested. No measured case had a halogen, a precursor or a large ligand, or was on Mo or a silicide.", "Against 9 binding energies of H, O and small molecules on Ru, Rh and Ir, derived from measurements, the mean absolute error was 0.33 eV (29% of the mean size) in rev-vdW-DF2, 0.49 (43%) in r²SCAN+rVV10, 0.33 (29%) in optB88-vdW and 0.29 (25%) in RPBE. In rev-vdW-DF2, all of them were too strong. RPBE's error is mostly that of NH₃ and two alkanes, which it binds too weakly or not at all. In rev-vdW-DF2, 7 differences between them of over 0.2 eV (0.61 on average) were 25% off, and 100% had the right sign. So rev-vdW-DF2 missed our pass mark (0.2 eV and 25%, with differences under 50% off and 85% right in sign). Trends between faces are barely tested. No measured case had a halogen, a precursor or a large ligand, or was on Mo or a compound."], "this_network": {"fragments": 170, "steps": {"with a saddle": 272, "with no saddle on their lowest proposed path": 4, "with an estimated top": 9, "dropped, since a fragment of theirs falls apart by itself": 2, "left out for want of a value": 1}, "layers": 12, "left_out": ["C2H5* → CH3* + CH2*"]}, "how_steps_are_given": "Each functional's list is the reaction energy and the barrier (electronic, in eV), and log10 of the rate constant per second at 200, 300 and 400 °C. All are for the bare face, and count from reactants that lie apart, so crowding changes them. A rate is the constant times each reactant's coverage, and a landing's is for one site at its dose's pressure. The bonds and the prefactor are rev-vdW-DF2's, and the prefactor goes with the electronic barrier at 300 °C. The lists of fastest steps rank only scissions, chosen transfers and desorption, and not additions or most other reverse steps, which may be faster.", "cycle": {"simulation": "rev-vdW-DF2's at 300 °C", "outcome": "self-limited growth", "its last cycle's balance for each Ir atom, to two figures, without traces but with side reactions, which an endless supply of gas can make huge": "Ir(EtCp)(cod)(g) + 9.5e+06 O3(g) → Ir(s) + 0.1 cyclo[C(CH2)CHCHCHCH](g) + 14 CO2(g) + 0.42 CO(g) + 2.1 H2(g) + 1.4e+07 O2(g) + 8.2 H2O(g)", "route": "One closed route along that cycle's net flows, for one unit of Ir. Others run beside it, so its net reaction needn't be the balance.", "net": {"reaction": "Ir(EtCp)(cod)(g) + 81/2 O3(g) → Ir(s) + 15 CO2(g) + 81/2 O2(g) + 21/2 H2O(g)", "electronic energy, and free energy at 200, 300 and 400 °C with each gas at 1 bar, in eV": {"rev-vdW-DF2": [-137.03, -153.62, -157.22, -160.72], "r²SCAN+rVV10": [-156.11, -172.7, -176.3, -179.8], "optB88-vdW": [-139.12, -155.71, -159.31, -162.82], "RPBE": [-142.95, -159.55, -163.14, -166.65]}, "agreement": "The functionals agree on the sign at 300 °C, where they differ by up to 19.08 eV, or 12% of its mean size.", "by_other_methods": {"about": "Enthalpy at 298 K, partly from measurement. The gases and the solid's free atoms are in each method, in Gaussians, with rev-vdW-DF2's vibrations. The atoms condense by their elements' measured enthalpies of sublimation (CRC Handbook, 2000), and a compound forms from its elements in rev-vdW-DF2. It has no spin–orbit coupling, whose lowering of a heavy atom would put deposition further downhill. No rate or simulation uses it. Against the tabulated enthalpies of 12 reductions of gaseous halides and oxides by H₂, the mean absolute error was 0.46 eV (20% of the mean size) in ωB97M-V, 0.55 (23%) in ωB97M(2) and 0.35 (15%) in CCSD(T). So ωB97M-V missed our pass mark (0.5 eV and 15%). On the 26 reactions by which the slabs' methods were checked, the mean absolute error was 0.72 eV (21% of the mean size) in ωB97M-V, 0.85 (25%) in ωB97M(2) and 0.32 (9.4%) in CCSD(T). On the 3 that burn ligands, the mean absolute error was 1.68 eV (2.7% of the mean size) in ωB97M-V, 1.68 (2.7%) in ωB97M(2) and 0.32 (2.1%) in CCSD(T) (on the 1 that gave a value). No scored case had Rh or Ir.", "enthalpy_at_25_°C_eV": {"CCSD(T)": -151.69, "ωB97M-V": -163.79, "ωB97M(2)": -161.7}}}, "doses": [{"dose": "Ir(EtCp)(cod)", "sum": "Ir(EtCp)(cod)(g) + 15/2 O* → Ir(s) + CCHCHCCCHCHC* + cyclo[C(CH2)CHCHCHCH]* + CO2(g) + 11/2 H2O(g)", "steps": [{"step": "Ir(EtCp)(cod)(g) → Ir(EtCp)(cod)*", "rev-vdW-DF2": [-1.81, 0.0, 3.6, 3.6, 3.5], "r²SCAN+rVV10": [-2.23, 0.0, 3.6, 3.6, 3.5], "optB88-vdW": [-1.83, 0.0, 3.6, 3.6, 3.5], "RPBE": [0.14, 0.14, -3.3, -2.9, -2.7]}, {"step": "Ir(EtCp)(cod)* → Ir(cod)* + (EtCp)*", "note": "Its top is the highest of several saddles.", "rev-vdW-DF2": [-3.97, 0.15, 11.4, 11.6, 11.8], "r²SCAN+rVV10": [-4.26, 0.09, 12.0, 12.1, 12.2], "optB88-vdW": [-3.9, 0.2, 10.8, 11.1, 11.4], "RPBE": [-3.39, 0.26, 10.3, 10.7, 11.0], "bonds_at_the_saddle": "Ir–C 2.30 Å", "log10_prefactor": 12.9}, {"step": "Ir(cod)* → Ir(cyclo[CCH2CH2CHCHCH2CH2CH])* + H*", "rev-vdW-DF2": [-0.24, 0.55, 8.3, 9.1, 9.6], "r²SCAN+rVV10": [-0.46, 0.46, 9.3, 9.9, 10.3], "optB88-vdW": [-0.04, 0.7, 6.7, 7.7, 8.4], "RPBE": [0.33, 0.92, 4.4, 5.8, 6.8], "bonds_at_the_saddle": "C–H 1.43 Å", "log10_prefactor": 13.9}, {"step": "Ir(cyclo[CCH2CH2CHCHCH2CH2CH])* → Ir* + cyclo[CCH2CH2CHCHCH2CH2CH]*", "note": "In DFT further bonds parted beyond its top.", "rev-vdW-DF2": [0.47, 2.0, 3.9, 5.3], "r²SCAN+rVV10": [0.46, 1.11, 2.6, 4.5, 5.7], "optB88-vdW": [0.44, 1.26, 1.0, 3.1, 4.6], "RPBE": [0.76, 1.67, -3.3, -0.5, 1.6], "bonds_at_the_saddle": "Ir–C 2.31 Å", "log10_prefactor": 14.2}, {"step": "cyclo[CCH2CH2CHCHCH2CH2CH]* → cyclo[CCCH2CH2CHCHCH2CH2]* + H*", "rev-vdW-DF2": [-0.8, 0.12, 12.7, 12.8, 12.8], "r²SCAN+rVV10": [-0.87, 0.08, 13.0, 13.0, 13.1], "optB88-vdW": [-0.7, 0.16, 12.2, 12.4, 12.5], "RPBE": [-0.66, 0.16, 12.2, 12.3, 12.5], "bonds_at_the_saddle": "C–H 1.45 Å", "log10_prefactor": 13.8}, {"step": "cyclo[CCCH2CH2CHCHCH2CH2]* → cyclo[CCCH2CH2CCHCH2CH2]* + H*", "rev-vdW-DF2": [-0.44, 0.19, 11.9, 12.1, 12.3], "r²SCAN+rVV10": [-0.63, 0.16, 12.3, 12.4, 12.5], "optB88-vdW": [-0.42, 0.26, 11.2, 11.6, 11.8], "RPBE": [-0.45, 0.26, 11.2, 11.5, 11.8], "bonds_at_the_saddle": "C–H 1.53 Å", "log10_prefactor": 13.8}, {"step": "cyclo[CCCH2CH2CCHCH2CH2]* → cyclo[CCCH2CH2CCCH2CH2]* + H*", "rev-vdW-DF2": [-0.57, 0.11, 12.9, 12.9, 12.9], "r²SCAN+rVV10": [-0.53, 0.2, 11.9, 12.1, 12.2], "optB88-vdW": [-0.5, 0.18, 12.1, 12.2, 12.4], "RPBE": [-0.44, 0.22, 11.7, 11.9, 12.1], "bonds_at_the_saddle": "C–H 1.46 Å", "log10_prefactor": 13.9}, {"step": "cyclo[CCCH2CH2CCCH2CH2]* → cyclo[CCCH2CH2CCCH2CH]* + H*", "rev-vdW-DF2": [-0.18, 0.83, 6.0, 7.3, 8.2], "r²SCAN+rVV10": [-0.3, 0.66, 7.8, 8.8, 9.4], "optB88-vdW": [-0.1, 0.91, 5.2, 6.6, 7.6], "RPBE": [-0.09, 0.88, 5.4, 6.8, 7.8], "bonds_at_the_saddle": "C–H 1.55 Å", "log10_prefactor": 14.6}, {"step": "cyclo[CCCH2CH2CCCH2CH]* → cyclo[CCCH2CH2CCCHCH]* + H*", "rev-vdW-DF2": [-0.14, 1.13, 3.8, 5.6, 6.9], "r²SCAN+rVV10": [-0.26, 1.06, 4.6, 6.3, 7.5], "optB88-vdW": [-0.09, 3.3, 5.2, 6.6], "RPBE": [-0.09, 1.17, 3.4, 5.3, 6.6], "bonds_at_the_saddle": "C–H 1.55 Å", "log10_prefactor": 15.6}, {"step": "cyclo[CCCH2CH2CCCHCH]* → cyclo[CCCH2CHCCCHCH]* + H*", "rev-vdW-DF2": [-0.08, 0.92, 4.6, 6.1, 7.1], "r²SCAN+rVV10": [-0.2, 0.89, 4.9, 6.3, 7.3], "optB88-vdW": [0.0, 1.01, 3.6, 5.3, 6.4], "RPBE": [0.04, 1.05, 3.3, 5.0, 6.2], "bonds_at_the_saddle": "C–H 1.35 Å", "log10_prefactor": 14.2}, {"step": "(EtCp)* → cyclo[C(CH2CH2)CHCHCHCH]* + H*", "rev-vdW-DF2": [-0.48, 0.44, 8.6, 9.1, 9.6], "r²SCAN+rVV10": [-0.63, 0.37, 9.4, 9.8, 10.1], "optB88-vdW": [-0.4, 0.55, 7.5, 8.2, 8.8], "RPBE": [-0.1, 0.78, 5.0, 6.2, 7.0], "bonds_at_the_saddle": "C–H 1.44 Å", "log10_prefactor": 13.0}, {"step": "cyclo[C(CH2CH2)CHCHCHCH]* → cyclo[C(CH2CH)CHCHCHCH]* + H*", "rev-vdW-DF2": [-0.5, 0.14, 12.5, 12.6, 12.6], "r²SCAN+rVV10": [-0.61, 0.08, 13.0, 13.1, 13.0], "optB88-vdW": [-0.41, 0.22, 11.6, 11.8, 12.0], "RPBE": [-0.41, 0.21, 11.7, 11.9, 12.1], "bonds_at_the_saddle": "C–H 1.50 Å", "log10_prefactor": 13.8}, {"step": "cyclo[CCCH2CHCCCHCH]* → CCH2CHCCCHCHC*", "rev-vdW-DF2": [-0.76, 1.25, 1.0, 3.2, 4.8], "r²SCAN+rVV10": [-0.9, 1.35, -0.1, 2.3, 4.0], "optB88-vdW": [-0.79, 1.19, 1.7, 3.8, 5.3], "RPBE": [-0.77, 1.22, 1.3, 3.5, 5.1], "bonds_at_the_saddle": "C–C 2.02 Å", "log10_prefactor": 14.2}, {"step": "CCH2CHCCCHCHC* → CCHCHCCCHCHC* + H*", "rev-vdW-DF2": [-0.18, 0.79, 6.2, 7.4, 8.3], "r²SCAN+rVV10": [-0.28, 0.78, 6.3, 7.5, 8.4], "optB88-vdW": [-0.1, 0.87, 5.3, 6.7, 7.7], "RPBE": [-0.06, 0.89, 5.1, 6.5, 7.5], "bonds_at_the_saddle": "C–H 1.47 Å", "log10_prefactor": 14.4}, {"step": "Ir* → Ir(s)", "reaction_energy_eV": {"rev-vdW-DF2": -0.85, "r²SCAN+rVV10": -0.91, "optB88-vdW": -0.74, "RPBE": -0.7}}, {"step": "cyclo[C(CH2CH)CHCHCHCH]* + O* → cyclo[C(CH2C)CHCHCHCH]* + OH*", "rev-vdW-DF2": [-0.17, 0.46, 9.2, 9.9, 10.3], "r²SCAN+rVV10": [-0.26, 0.49, 8.9, 9.6, 10.1], "optB88-vdW": [-0.14, 0.51, 8.6, 9.4, 9.9], "RPBE": [-0.17, 0.55, 8.2, 9.0, 9.6], "bonds_at_the_saddle": "C–H 1.37 Å, H–O 1.27 Å", "log10_prefactor": 13.9}, {"step": "cyclo[C(CH2C)CHCHCHCH]* + O* → cyclo[C(CH2CO)CHCHCHCH]*", "rev-vdW-DF2": [-0.01, 0.85, 4.0, 5.6, 6.7], "r²SCAN+rVV10": [0.06, 0.94, 3.1, 4.8, 6.0], "optB88-vdW": [-0.01, 0.86, 3.9, 5.5, 6.6], "RPBE": [-0.07, 0.91, 3.4, 5.1, 6.3], "bonds_at_the_saddle": "O–C 2.07 Å", "log10_prefactor": 13.1}, {"step": "cyclo[C(CH2CO)CHCHCHCH]* → cyclo[C(CH2)CHCHCHCH]* + CO*", "rev-vdW-DF2": [-0.99, 0.81, 6.0, 7.5, 8.5], "r²SCAN+rVV10": [-1.09, 0.85, 5.6, 7.1, 8.2], "optB88-vdW": [-1.05, 0.76, 6.5, 7.9, 8.9], "RPBE": [-1.27, 0.62, 8.0, 9.1, 9.9], "bonds_at_the_saddle": "C–C 2.07 Å", "log10_prefactor": 14.6}, {"step": "CO* + O* → CO2*", "rev-vdW-DF2": [0.86, 0.95, 2.3, 4.0, 5.2], "r²SCAN+rVV10": [0.84, 1.04, 1.4, 3.3, 4.6], "optB88-vdW": [0.95, 1.0, 1.4, 3.2, 4.5], "RPBE": [1.14, 1.14, -0.6, 1.6, 3.1], "bonds_at_the_saddle": "C–O 1.71 Å", "log10_prefactor": 12.4}, {"step": "CO2* → CO2(g)", "rev-vdW-DF2": [0.3, 0.3, 13.0, 13.1, 13.1], "r²SCAN+rVV10": [0.59, 0.59, 10.5, 11.6, 12.3], "optB88-vdW": [0.24, 0.24, 13.0, 13.1, 13.1], "RPBE": [-0.64, 0.0, 13.0, 13.1, 13.1], "log10_prefactor": 15.7}, {"step": "2 OH* → H2O* + O*", "times": "11/2", "rev-vdW-DF2": [0.47, 0.47, 9.8, 10.8, 11.4], "r²SCAN+rVV10": [0.59, 0.59, 8.5, 9.7, 10.6], "optB88-vdW": [0.47, 0.47, 9.8, 10.8, 11.3], "RPBE": [0.35, 0.35, 10.9, 11.2, 11.5], "bonds_at_the_saddle": "O–H 1.22 Å, H–O 1.22 Å", "log10_prefactor": 14.9}, {"step": "H2O* → H2O(g)", "times": "11/2", "rev-vdW-DF2": [0.56, 0.56, 9.5, 10.3, 10.9], "r²SCAN+rVV10": [0.72, 0.72, 7.8, 9.0, 9.7], "optB88-vdW": [0.56, 0.56, 9.5, 10.3, 10.9], "RPBE": [0.14, 0.14, 13.0, 13.1, 13.1], "log10_prefactor": 15.3}, {"step": "H* + O* → OH*", "times": "10", "rev-vdW-DF2": [-0.02, 0.82, 5.0, 6.5, 7.5], "r²SCAN+rVV10": [-0.02, 0.93, 3.8, 5.5, 6.7], "optB88-vdW": [-0.04, 0.86, 4.6, 6.1, 7.2], "RPBE": [-0.07, 0.84, 4.8, 6.2, 7.3], "bonds_at_the_saddle": "O–H 1.40 Å", "log10_prefactor": 13.6}]}, {"dose": "O3", "sum": "CCHCHCCCHCHC* + cyclo[C(CH2)CHCHCHCH]* + 81/2 O3(g) → 14 CO2(g) + 81/2 O2(g) + 5 H2O(g) + 15/2 O*", "steps": [{"step": "CCHCHCCCHCHC* → CHCHCCCHCHC* + C*", "rev-vdW-DF2": [-0.45, 1.45, -1.2, 1.4, 3.2], "r²SCAN+rVV10": [-0.53, 1.59, -2.7, 0.2, 2.2], "optB88-vdW": [-0.36, 1.48, -1.5, 1.2, 3.0], "RPBE": [-0.43, 1.39, -0.5, 2.0, 3.7], "bonds_at_the_saddle": "C–C 2.02 Å", "log10_prefactor": 14.2}, {"step": "CHCHCCCHCHC* → CCHCHCC* + C2H2*", "rev-vdW-DF2": [-0.05, 1.35, -0.7, 1.7, 3.4], "r²SCAN+rVV10": [-0.14, 1.39, -1.1, 1.4, 3.2], "optB88-vdW": [-0.06, 1.36, -0.9, 1.6, 3.3], "RPBE": [-0.1, 1.36, -0.9, 1.6, 3.3], "bonds_at_the_saddle": "C–C 2.02 Å", "log10_prefactor": 13.6}, {"step": "CCHCHCC* → CCHCHC* + C*", "rev-vdW-DF2": [-0.43, 1.38, -0.4, 2.0, 3.8], "r²SCAN+rVV10": [-0.5, 1.5, -1.7, 1.0, 2.9], "optB88-vdW": [-0.3, 1.49, -1.6, 1.1, 3.0], "RPBE": [-0.45, 1.35, -0.1, 2.3, 4.0], "bonds_at_the_saddle": "C–C 1.87 Å", "log10_prefactor": 14.2}, {"step": "O3(g) → O2* + O*", "times": "81/2", "note": "No minimum was found for O3*, whose pieces stand for it.", "rev-vdW-DF2": [-5.43, 0.0, 5.1, 5.0, 5.0], "r²SCAN+rVV10": [-5.93, 0.0, 5.1, 5.0, 5.0], "optB88-vdW": [-5.52, 0.0, 5.1, 5.0, 5.0], "RPBE": [-4.49, 0.0, 5.1, 5.0, 5.0]}, {"step": "O2* → O2(g)", "times": "81/2", "rev-vdW-DF2": [2.0, 2.0, -4.0, -0.4, 2.1], "r²SCAN+rVV10": [1.94, 1.94, -3.5, 0.0, 2.5], "optB88-vdW": [2.02, 2.02, -4.3, -0.6, 1.9], "RPBE": [1.32, 1.32, 3.2, 5.5, 7.1], "log10_prefactor": 17.1}, {"step": "cyclo[C(CH2)CHCHCHCH]* + O* → cyclo[C(CH2O)CHCHCHCH]*", "rev-vdW-DF2": [0.23, 1.1, 1.2, 3.3, 4.7], "r²SCAN+rVV10": [0.23, 1.27, -0.5, 1.8, 3.5], "optB88-vdW": [0.26, 1.04, 1.9, 3.8, 5.1], "RPBE": [0.31, 1.09, 1.4, 3.4, 4.8], "bonds_at_the_saddle": "O–C 2.19 Å", "log10_prefactor": 13.0}, {"step": "cyclo[C(CH2O)CHCHCHCH]* → cyclo[C(CHO)CHCHCHCH]* + H*", "rev-vdW-DF2": [-0.05, 0.7, 7.6, 8.6, 9.3], "r²SCAN+rVV10": [-0.11, 0.76, 7.0, 8.1, 8.9], "optB88-vdW": [0.01, 0.74, 7.1, 8.2, 9.0], "RPBE": [-0.07, 0.68, 7.8, 8.8, 9.5], "bonds_at_the_saddle": "C–H 1.57 Å", "log10_prefactor": 14.7}, {"step": "cyclo[C(CHO)CHCHCHCH]* → cyclo[C(CO)CHCHCHCH]* + H*", "rev-vdW-DF2": [-0.18, 0.66, 7.3, 8.3, 9.0], "r²SCAN+rVV10": [-0.2, 0.65, 7.4, 8.4, 9.0], "optB88-vdW": [-0.16, 0.76, 6.2, 7.4, 8.2], "RPBE": [-0.36, 0.72, 6.6, 7.7, 8.5], "bonds_at_the_saddle": "C–H 1.45 Å", "log10_prefactor": 14.1}, {"step": "cyclo[C(CO)CHCHCHCH]* → cyclo[CCHCHCHCH]* + CO*", "rev-vdW-DF2": [-0.5, 0.68, 6.6, 7.8, 8.7], "r²SCAN+rVV10": [-0.61, 0.66, 6.8, 8.0, 8.9], "optB88-vdW": [-0.53, 0.67, 6.7, 7.9, 8.8], "RPBE": [-0.59, 0.65, 6.9, 8.1, 8.9], "bonds_at_the_saddle": "C–C 1.97 Å", "log10_prefactor": 13.8}, {"step": "cyclo[CCHCHCHCH]* → cyclo[CCCHCHCH]* + H*", "rev-vdW-DF2": [-0.08, 8.5, 9.3, 9.9], "r²SCAN+rVV10": [-0.18, 0.5, 8.9, 9.7, 10.2], "optB88-vdW": [-0.03, 0.6, 7.8, 8.8, 9.4], "RPBE": [-0.08, 8.4, 9.3, 9.9], "bonds_at_the_saddle": "C–H 1.51 Å", "log10_prefactor": 14.1}, {"step": "cyclo[CCCHCHCH]* → CCHCHCHC*", "rev-vdW-DF2": [-0.36, 0.94, 4.6, 6.3, 7.5], "r²SCAN+rVV10": [-0.5, 1.04, 3.5, 5.4, 6.8], "optB88-vdW": [-0.32, 0.83, 5.8, 7.3, 8.3], "RPBE": [-0.27, 0.72, 6.9, 8.2, 9.1], "bonds_at_the_saddle": "C–C 2.06 Å", "log10_prefactor": 14.5}, {"step": "CCHCHCHC* + O* → CCHCHCHCO*", "rev-vdW-DF2": [0.07, 0.72, 5.4, 6.8, 7.7], "r²SCAN+rVV10": [0.24, 0.91, 3.5, 5.2, 6.4], "optB88-vdW": [0.09, 0.67, 6.0, 7.3, 8.1], "RPBE": [-0.14, 0.57, 7.1, 8.1, 8.9], "bonds_at_the_saddle": "C–O 1.99 Å", "log10_prefactor": 13.1}, {"step": "CCHCHCHCO* → CHCHCHC* + CO*", "rev-vdW-DF2": [-1.02, 0.25, 10.4, 10.9, 11.2], "r²SCAN+rVV10": [-1.19, 0.16, 11.4, 11.7, 11.9], "optB88-vdW": [-1.02, 0.27, 10.2, 10.7, 11.1], "RPBE": [-1.16, 0.19, 11.0, 11.3, 11.6], "bonds_at_the_saddle": "C–C 1.71 Å", "log10_prefactor": 13.1}, {"step": "CHCHCHC* → CCHCHC* + H*", "rev-vdW-DF2": [-0.2, 0.56, 8.5, 9.4, 10.0], "r²SCAN+rVV10": [-0.32, 0.51, 9.0, 9.8, 10.4], "optB88-vdW": [-0.15, 0.61, 8.0, 8.9, 9.6], "RPBE": [-0.16, 0.59, 8.1, 9.1, 9.7], "bonds_at_the_saddle": "C–H 1.42 Å", "log10_prefactor": 14.3}, {"step": "CCHCHC* + O* → CCHCHCO*", "times": "2", "rev-vdW-DF2": [-0.09, 1.01, 1.8, 3.6, 4.9], "r²SCAN+rVV10": [0.03, 1.08, 1.0, 3.0, 4.4], "optB88-vdW": [-0.21, 0.92, 2.7, 4.4, 5.6], "RPBE": [-0.31, 1.05, 1.4, 3.3, 4.7], "bonds_at_the_saddle": "C–O 2.13 Å", "log10_prefactor": 12.5}, {"step": "CCHCHCO* → CHCHC* + CO*", "times": "2", "rev-vdW-DF2": [-0.69, 0.79, 5.3, 6.8, 7.8], "r²SCAN+rVV10": [-0.83, 0.75, 5.7, 7.1, 8.0], "optB88-vdW": [-0.7, 0.82, 5.0, 6.5, 7.5], "RPBE": [-0.8, 0.77, 5.5, 6.9, 7.9], "bonds_at_the_saddle": "C–C 1.65 Å", "log10_prefactor": 13.7}, {"step": "CHCHC* + O* → CHCHCO*", "times": "2", "rev-vdW-DF2": [-0.12, 0.76, 4.9, 6.2, 7.2], "r²SCAN+rVV10": [-0.05, 0.88, 3.6, 5.2, 6.3], "optB88-vdW": [-0.09, 0.78, 4.6, 6.0, 7.0], "RPBE": [-0.29, 0.82, 4.2, 5.7, 6.8], "bonds_at_the_saddle": "C–O 2.00 Å", "log10_prefactor": 12.9}, {"step": "CHCHCO* → C2H2* + CO*", "times": "2", "rev-vdW-DF2": [-1.49, 0.05, 12.3, 12.4, 12.5], "r²SCAN+rVV10": [-1.59, 0.04, 12.5, 12.6, 12.6], "optB88-vdW": [-1.53, 0.07, 12.2, 12.3, 12.3], "RPBE": [-1.63, 0.05, 12.3, 12.4, 12.5], "bonds_at_the_saddle": "C–C 1.70 Å", "log10_prefactor": 12.9}, {"step": "C2H2* + O* → CHCHO*", "times": "3", "rev-vdW-DF2": [0.42, 1.32, -1.3, 1.1, 2.9], "r²SCAN+rVV10": [0.38, 1.36, -1.8, 0.8, 2.6], "optB88-vdW": [0.41, 1.33, -1.4, 1.1, 2.8], "RPBE": [0.44, 1.35, -1.7, 0.8, 2.6], "bonds_at_the_saddle": "C–O 1.91 Å", "log10_prefactor": 12.7}, {"step": "CHCHO* → HCO* + CH*", "times": "3", "rev-vdW-DF2": [-0.62, 1.0, 3.1, 4.8, 6.1], "r²SCAN+rVV10": [-0.67, 1.11, 1.9, 3.9, 5.3], "optB88-vdW": [1.01, 3.0, 4.8, 6.1], "RPBE": [-0.6, 0.88, 4.4, 5.9, 7.0], "bonds_at_the_saddle": "C–C 1.88 Å", "log10_prefactor": 13.7}, {"step": "HCO* → CO* + H*", "times": "6", "rev-vdW-DF2": [-0.87, 0.71, 7.1, 8.4, 9.3], "r²SCAN+rVV10": [-0.95, 0.84, 5.7, 7.2, 8.3], "optB88-vdW": [-0.91, 0.65, 7.7, 8.9, 9.7], "RPBE": [-1.19, 0.41, 10.3, 11.0, 11.5], "bonds_at_the_saddle": "C–H 1.17 Å", "log10_prefactor": 14.6}, {"step": "CH* + O* → HCO*", "times": "3", "rev-vdW-DF2": [0.26, 0.91, 2.9, 4.6, 5.8], "r²SCAN+rVV10": [0.32, 1.0, 1.9, 3.8, 5.1], "optB88-vdW": [0.23, 0.84, 3.7, 5.2, 6.3], "RPBE": [0.28, 0.93, 2.7, 4.4, 5.7], "bonds_at_the_saddle": "C–O 1.99 Å", "log10_prefactor": 12.6}, {"step": "C* + O* → CO*", "times": "2", "rev-vdW-DF2": [-0.7, 1.42, -2.4, 0.2, 2.1], "r²SCAN+rVV10": [-0.64, 1.54, -3.7, -0.9, 1.2], "optB88-vdW": [-0.81, 1.34, -1.6, 0.9, 2.7], "RPBE": [-1.04, 1.44, -2.6, 0.1, 2.0], "bonds_at_the_saddle": "C–O 2.00 Å", "log10_prefactor": 12.7}, {"step": "CO* + O* → CO2*", "times": "14", "values": "as above"}, {"step": "CO2* → CO2(g)", "times": "14", "values": "as above"}, {"step": "H* + O* → OH*", "times": "10", "values": "as above"}, {"step": "2 OH* → H2O* + O*", "times": "5", "values": "as above"}, {"step": "H2O* → H2O(g)", "times": "5", "values": "as above"}]}]}, "competing_reactions": {"fastest_steps_of_each_reactant_and_ligand": {"Ir(EtCp)(cod)*": [{"step": "Ir(EtCp)(cod)* → Ir(cod)* + (EtCp)*", "values": "as above"}, {"step": "Ir(EtCp)(cod)* → Ir(cyclo[C(CH2CH2)CHCHCHCH])(cod)* + H*", "rev-vdW-DF2": [-3.37, 8.7, 9.4, 9.9], "r²SCAN+rVV10": [-3.81, 0.41, 9.9, 10.4, 10.7], "optB88-vdW": [-3.16, 0.68, 6.9, 7.9, 8.7], "RPBE": [-1.9, 0.83, 5.3, 6.6, 7.5], "bonds_at_the_saddle": "C–H 1.44 Å", "log10_prefactor": 13.9}, {"step": "Ir(EtCp)(cod)* → Ir(cyclo[CH2CH2CHCHCH2CHCHCH])(EtCp)* + H*", "rev-vdW-DF2": [-3.32, 8.4, 9.2, 9.8], "r²SCAN+rVV10": [-3.85, 0.46, 9.3, 9.9, 10.4], "optB88-vdW": [-3.06, 0.57, 8.2, 9.0, 9.6], "RPBE": [-1.67, 0.75, 6.3, 7.4, 8.2], "bonds_at_the_saddle": "C–H 1.41 Å", "log10_prefactor": 14.0}, {"step": "Ir(EtCp)(cod)* → Ir(EtCp)(cod)(g)", "rev-vdW-DF2": [1.81, 1.81, -0.9, 2.5, 4.7], "r²SCAN+rVV10": [2.23, 2.23, -5.4, -1.3, 1.6], "optB88-vdW": [1.83, 1.83, -1.1, 2.2, 4.5], "RPBE": [-0.14, 0.0, 13.0, 13.1, 13.1], "log10_prefactor": 18.3}], "(EtCp)*": [{"step": "(EtCp)* → cyclo[C(CH2CH2)CHCHCHCH]* + H*", "values": "as above"}, {"step": "(EtCp)* + O* → cyclo[C(CH2CH2)CHCHCHCH]* + OH*", "rev-vdW-DF2": [-0.51, 0.9, 3.7, 5.1, 6.1], "r²SCAN+rVV10": [-0.65, 0.86, 4.1, 5.4, 6.3], "optB88-vdW": [-0.43, 1.01, 2.5, 4.1, 5.2], "RPBE": [-0.17, 1.31, -0.6, 1.5, 3.0], "bonds_at_the_saddle": "C–H 1.37 Å, H–O 1.34 Å", "log10_prefactor": 13.0}], "cod*": [{"step": "cod* → cyclo[CH2CH2CHCHCH2CHCHCH]* + H*", "rev-vdW-DF2": [-0.71, 0.35, 9.4, 10.0, 10.4], "r²SCAN+rVV10": [-0.87, 0.33, 9.7, 10.2, 10.6], "optB88-vdW": [-0.64, 0.4, 8.9, 9.6, 10.0], "RPBE": [-0.58, 0.43, 8.6, 9.3, 9.8], "bonds_at_the_saddle": "C–H 1.18 Å", "log10_prefactor": 13.1}, {"step": "cod* → cyclo[CCH2CH2CHCHCH2CH2CH]* + H*", "rev-vdW-DF2": [-0.25, 0.53, 9.2, 9.9, 10.5], "r²SCAN+rVV10": [-0.43, 0.51, 9.4, 10.1, 10.6], "optB88-vdW": [-0.1, 0.6, 8.5, 9.3, 9.9], "RPBE": [-0.06, 0.6, 8.5, 9.4, 10.0], "bonds_at_the_saddle": "C–H 1.51 Å", "log10_prefactor": 14.6}, {"step": "cod* + O* → cyclo[CCH2CH2CHCHCH2CH2CH]* + OH*", "rev-vdW-DF2": [-0.27, 0.75, 6.1, 7.2, 8.1], "r²SCAN+rVV10": [-0.45, 0.76, 5.9, 7.1, 8.0], "optB88-vdW": [-0.14, 0.81, 5.4, 6.7, 7.6], "RPBE": [-0.13, 0.86, 4.9, 6.3, 7.2], "bonds_at_the_saddle": "C–H 1.37 Å, H–O 1.25 Å", "log10_prefactor": 13.8}, {"step": "cod* → cod(g)", "rev-vdW-DF2": [2.84, 2.84, -11.4, -6.1, -2.4], "r²SCAN+rVV10": [3.3, 3.3, -16.3, -10.1, -5.8], "optB88-vdW": [2.72, 2.72, -10.1, -5.0, -1.5], "RPBE": [0.82, 0.82, 10.1, 11.7, 12.7], "log10_prefactor": 18.9}]}, "the_precursor_alone": {"about": "One dose and purge of the precursor on the clean face at 400 °C, in rev-vdW-DF2's simulation.", "gases_given_off_less_taken_up_per_nm2": {"H2(g)": 8.3, "Ir(EtCp)(cod)(g)": -1.2}, "left_on_each_nm2": {"C*": 1.5, "CCHCHCC*": 1.0, "CCHCHCCCHCHC*": 0.79, "CHCCHCHC*": 0.51, "CCHCHC*": 0.43}, "one_of_its_routes": "Ir(EtCp)(cod)(g) → Ir(s) + CCHCHCCCHCHC* + CHCCHCHC* + 1/2 CCHCHC* + 13/2 H2(g)", "steps": [{"step": "Ir(EtCp)(cod)(g) → Ir(EtCp)(cod)*", "values": "as above"}, {"step": "Ir(EtCp)(cod)* → Ir(cod)* + (EtCp)*", "values": "as above"}, {"step": "Ir(cod)* → Ir(cyclo[CCH2CH2CHCHCH2CH2CH])* + H*", "values": "as above"}, {"step": "Ir(cyclo[CCH2CH2CHCHCH2CH2CH])* → Ir* + cyclo[CCH2CH2CHCHCH2CH2CH]*", "values": "as above"}, {"step": "cyclo[CCH2CH2CHCHCH2CH2CH]* → cyclo[CCCH2CH2CHCHCH2CH2]* + H*", "values": "as above"}, {"step": "cyclo[CCCH2CH2CHCHCH2CH2]* → cyclo[CCCH2CH2CCHCH2CH2]* + H*", "values": "as above"}, {"step": "cyclo[CCCH2CH2CCHCH2CH2]* → cyclo[CCCH2CH2CCCH2CH2]* + H*", "values": "as above"}, {"step": "cyclo[CCCH2CH2CCCH2CH2]* → cyclo[CCCH2CH2CCCH2CH]* + H*", "values": "as above"}, {"step": "cyclo[CCCH2CH2CCCH2CH]* → cyclo[CCCH2CH2CCCHCH]* + H*", "values": "as above"}, {"step": "cyclo[CCCH2CH2CCCHCH]* → cyclo[CCCH2CHCCCHCH]* + H*", "values": "as above"}, {"step": "(EtCp)* → cyclo[C(CH2CH2)CHCHCHCH]* + H*", "values": "as above"}, {"step": "cyclo[C(CH2CH2)CHCHCHCH]* → cyclo[C(CH2CH)CHCHCHCH]* + H*", "values": "as above"}, {"step": "cyclo[CCCH2CHCCCHCH]* → CCH2CHCCCHCHC*", "values": "as above"}, {"step": "cyclo[C(CH2CH)CHCHCHCH]* → cyclo[C(CH2C)CHCHCHCH]* + H*", "rev-vdW-DF2": [-0.14, 0.67, 7.3, 8.3, 9.1], "r²SCAN+rVV10": [-0.25, 0.63, 7.6, 8.6, 9.3], "optB88-vdW": [-0.1, 0.72, 6.7, 7.8, 8.7], "RPBE": [-0.1, 0.71, 6.8, 7.9, 8.7], "bonds_at_the_saddle": "C–H 1.41 Å", "log10_prefactor": 14.1}, {"step": "cyclo[C(CH2C)CHCHCHCH]* → CHCHCHCHCCH2C*", "rev-vdW-DF2": [0.38, 1.09, 1.7, 3.7, 5.1], "r²SCAN+rVV10": [0.2, 1.07, 1.9, 3.9, 5.2], "optB88-vdW": [0.49, 1.14, 1.2, 3.2, 4.7], "RPBE": [0.51, 1.13, 1.3, 3.3, 4.7], "bonds_at_the_saddle": "C–C 1.97 Å", "log10_prefactor": 13.3}, {"step": "CCH2CHCCCHCHC* → CCHCHCCCHCHC* + H*", "values": "as above"}, {"step": "CHCHCHCHCCH2C* → CHCCHCHCCH2C* + H*", "rev-vdW-DF2": [-0.67, 0.13, 11.7, 11.9, 12.1], "r²SCAN+rVV10": [-0.7, 0.17, 11.3, 11.6, 11.7], "optB88-vdW": [-0.69, 0.12, 11.7, 11.9, 12.1], "RPBE": [-0.7, 0.09, 12.1, 12.2, 12.3], "bonds_at_the_saddle": "C–H 1.35 Å", "log10_prefactor": 13.0}, {"step": "CHCCHCHCCH2C* → CHCCHCHC* + CH2C*", "rev-vdW-DF2": [0.19, 1.16, 2.2, 4.3, 5.7], "r²SCAN+rVV10": [0.15, 1.24, 1.4, 3.6, 5.2], "optB88-vdW": [0.26, 1.11, 2.8, 4.7, 6.1], "RPBE": [0.14, 1.1, 2.9, 4.8, 6.2], "bonds_at_the_saddle": "C–C 2.50 Å", "log10_prefactor": 14.5}, {"step": "CH2C* → CHC* + H*", "rev-vdW-DF2": [-0.34, 0.41, 9.7, 10.2, 10.6], "r²SCAN+rVV10": [-0.43, 0.37, 10.1, 10.6, 10.9], "optB88-vdW": [-0.3, 0.44, 9.3, 9.9, 10.4], "RPBE": [-0.23, 0.5, 8.7, 9.5, 10.0], "bonds_at_the_saddle": "C–H 1.44 Å", "log10_prefactor": 13.8}, {"step": "2 CHC* → CCHCHC*", "times": "1/2", "rev-vdW-DF2": [0.29, 1.6, -4.2, -1.2, 0.9], "r²SCAN+rVV10": [0.35, 1.71, -5.4, -2.2, 0.0], "optB88-vdW": [0.3, 1.59, -4.2, -1.2, 0.9], "RPBE": [0.27, 1.64, -4.6, -1.6, 0.6], "bonds_at_the_saddle": "C–C 2.00 Å", "log10_prefactor": 12.8}, {"step": "2 H* → H2*, with no saddle by assumption", "times": "13/2", "note": "Many starts of H2* fell apart as they relaxed on the learned potential PET-MAD, so the simulation lets it split and rejoin with no saddle, beside any path that has one. DFT didn't test that.", "reaction_energy_eV": {"rev-vdW-DF2": 1.24, "r²SCAN+rVV10": 1.51, "optB88-vdW": 1.13, "RPBE": 1.04}}, {"step": "H2* → H2(g)", "times": "13/2", "rev-vdW-DF2": [0.05, 0.05, 11.7, 11.6, 11.6], "r²SCAN+rVV10": [0.07, 0.07, 11.5, 11.5, 11.4], "optB88-vdW": [0.06, 0.06, 11.5, 11.5, 11.5], "RPBE": [-0.03, 0.0, 12.6, 12.3, 12.2], "log10_prefactor": 12.1}, {"step": "Ir* → Ir(s)", "values": "as above"}]}, "by_thermodynamics": {"about": "Each reactant's most favourable overall reaction by itself or with the film, whatever its rate, among the calculated solids and this network's gases, by rev-vdW-DF2's free energy at 300 °C.", "Ir(EtCp)(cod)": {"reaction": "Ir(EtCp)(cod)(g) → Ir(s) + 39/4 C(s) + 21/4 CH4(g)", "electronic energy, and free energy at 200, 300 and 400 °C with each gas at 1 bar, in eV": {"rev-vdW-DF2": [-5.79, -8.85, -9.42, -9.96], "r²SCAN+rVV10": [-5.97, -9.03, -9.59, -10.14], "optB88-vdW": [-5.98, -9.04, -9.61, -10.15], "RPBE": [-5.19, -8.25, -8.82, -9.37]}, "agreement": "The functionals agree on the sign at 300 °C, where they differ by up to 0.79 eV, or 8% of its mean size."}, "O3": {"reaction": "3/2 Ir(s) + O3(g) → 3/2 IrO2(s)", "electronic energy, and free energy at 200, 300 and 400 °C with each gas at 1 bar, in eV": {"rev-vdW-DF2": [-5.52, -4.38, -4.16, -3.93], "r²SCAN+rVV10": [-6.27, -5.12, -4.9, -4.68], "optB88-vdW": [-5.96, -4.81, -4.59, -4.37], "RPBE": [-4.19, -3.04, -2.82, -2.6]}, "agreement": "The functionals agree on the sign at 300 °C, where they differ by up to 2.08 eV, or 51% of its mean size."}}, "decomposition_in_the_gas": {"method": "Single points in Gaussian bases in our DFT code, on PBE0-D3(BJ) structures, for the single steps that a search with the learned potential OrbMol-v2 found likeliest. Saddles have transition-state theory's rates, and bonds that break without one a ceiling, from rejoining at every collision. The rates are for 10 Pa of the vapour in 100 Pa of N2, and are forward ones alone, so less is lost where the products rejoin. Surfaces, chains and routes of several steps aren't counted, and can be far faster. Against 5 measured rates of silanes' and aluminium alkyls' eliminations at high pressure, the rates were off by a mean factor of 18.1 in ωB97M-V, 19.8 in PBE0-D3(BJ) and 86.0 in r²SCAN-D4. As free-energy barriers, in ωB97M-V, 8 differences between them of over 0.2 eV (0.68 on average) were 29% off, and 100% had the right sign. So ωB97M-V missed our pass mark (tenfold, with differences under 50% off and 85% right in sign). No transition metal's rate was checked, nor the slowing at low pressure. These rates aren't in the simulation.", "Ir(EtCp)(cod)": {"fastest_at_400_°C": "Ir(EtCp)(cod) → Ir(cyclo[C(CH2)CHCHCHCH])(cod) + CH3", "doubts": ["A cyclic diene can pass its hydrogens to the metal and on to another ligand, or lose them as H2, in several steps, which the total lacks."], "log10 of a ceiling on the calculated channels' forward rate per second at 200, 300 and 400 °C": {"ωB97M-V": [-18.6, -12.0, -7.3], "PBE0-D3(BJ)": [-16.9, -10.6, -6.1], "r²SCAN-D4": [-13.4, -7.7, -3.7], "ωB97M(2)": [-18.9, -12.2, -7.5]}}, "O3": {"fastest_at_400_°C": "O3 → O2 + O", "log10 of a ceiling on the calculated channels' forward rate per second at 200, 300 and 400 °C": {"ωB97M-V": [0.5, 1.8, 2.7], "PBE0-D3(BJ)": [0.5, 1.8, 2.7], "r²SCAN-D4": [-1.4, 0.2, 1.4], "ωB97M(2)": [0.3, 1.6, 2.5], "CCSD(T)": [-1.6, 0.1, 1.3]}}}}, "simulated_growth": {"about": "Simulated every 25 °C. Growth is the metal's atoms a nm² in the last cycle, and counts from 0.15. It's unlimited, as in chemical vapour deposition, if it's over 30 or if a dose of the precursor by itself still deposits over a quarter as much after 200 to 1,900 s of it, on the shared steps, which lack any traps or routes that this cycle's add. That deposit may then still be changing, by tenfold or more. What one reactant deposits otherwise is named at about that share, and etching is a net loss of the metal. Such rates assume an endless supply of gas. Self-limited growth needn't be saturated, since the cycle may clear the residues that stop a reactant by itself. A window is where growth is self-limited, the metal's share of the deposit is within 9 at.% of the film's, the precursor doesn't go on depositing with its residues, and no foreign solid is named. One is named only if it's favoured at the end of every dose (in unlimited growth, of the precursor's), among the elements and the incomplete set of compounds, nearly all binary, that were calculated. The face also has to hold over one atom a nm² of each of its foreign elements, even if only in whole ligands, so a solid may be favoured within a window too. Of several, the one that gains most for each of its atoms is named, though another may be more stable. Where the cycles swing, and no solid passes that test in all of them, one that passes it in over half of them is named. Wherever growth passed those tests as self-limited, up to five cycles were also run with the precursor's dose 100 times as long, and likewise with that of any co-reactant with Al or Zn. The precursor's part of a deposit is its metal, and that co-reactant's is all the rest. Unless that part was then under 4.5 atoms a nm², or under 7.5 times the usual growth, whole runs followed with the dose 10 and 100 times as long, and one that swings gives its mean. A rise from one length to the next is steep if each usual dose's length adds over 0.15 atoms a nm², and over a quarter of the usual growth. Growth doesn't count as self-limited where that part passes 45 atoms a nm² (80 for the precursor on a metal, with a co-reactant of Si or B, or with one of Al or Zn where the precursor alone deposits under 0.15) with or after a steep rise, even if it then levels off. Where the hundredfold dose gave under 45, but over 13.5 and over 22.5 times the usual growth, a dose 1,000 times as long was run too, which counts only if its own rise is steep. All those runs start from the clean face, which a longer dose can poison sooner, so a rise can be missed. The amounts are given up to 400 °C, and not for the further runs. All four functionals put every checked deposition from a halide, a carbonyl or RuO4 too far uphill, by about half of its enthalpy's mean size, so a lack of growth, or etching, may be false even where they agree.", "doubt": "The precursor's carbon has no sink in the model's main runs, so any that stays shuts the face, and limits the growth by assumption. A lack of deposition by the precursor alone, or a window's upper end, is therefore no sign that it's stable. In the other limit, if its carbon can also become graphite with no barrier, which may be too easy, the precursor alone first goes on depositing at 325 °C in rev-vdW-DF2. Only bare C atoms and chains become graphite, so any other fragments can jam the face, and delay that by over 100 K. IrO2 or IrO3 leaves as fast as its vapour pressure in the model allows at 325 to 650 °C in rev-vdW-DF2; 500 to 650 °C in r²SCAN+rVV10; 350 to 650 °C in optB88-vdW. That rate is an upper bound, and the pressure can be several powers of ten off, so any etching, onset or end of growth there is unsure. Up to 400 °C the film is etched as IrO3 in only some functionals (375 to 400 °C in rev-vdW-DF2; 400 °C in optB88-vdW; 50 to 400 °C in RPBE), so that may be their error. At 50 °C that gas's vapour pressure is about 1e-21 Pa in rev-vdW-DF2, 1e-30 Pa in r²SCAN+rVV10, 1e-22 Pa in optB88-vdW and 1e2 Pa in RPBE. Whether rev-vdW-DF2 has a window rests on which adsorbates are assumed to crowd each other.", "rev-vdW-DF2": {"outcomes": {"50 to 200 °C": "no growth of Ir, with solid IrO2 favoured", "225 to 350 °C": "self-limited growth", "375 to 650 °C": "etching"}, "°C": [100, 150, 200, 250, 300, 350, 400], "Ir in a cycle": [0, 0, 0, 1.7, 1.7, 1.1, -5.4], "Ir from the precursor alone, with no sink for its carbon": [0, 0, 0, 0, 0, 0, 0], "Ir from the precursor alone, if its residues can form solids, and its carbon graphite, with no barrier": [0, 0, 0, 0, 0.019, 6.0, 58], "C left in broken ligands by its first dose": [20, 23, 23, 22, 22, 20, 17], "at_200_°C_where_the_cycles_give_no_growth": {"left_on_each_nm2": {"O*": 13, "CCHCHCCCHCHC*": 1.8, "CCHCHCC*": 0.81, "CHCHCCCHCHC*": 0.75}, "most_limiting_step": "The face is still slowly filling with C, of which the doses remove less than they bring."}}, "r²SCAN+rVV10": {"outcomes": {"50 to 250 °C": "no growth of Ir, with solid IrO2 favoured", "275 to 550 °C": "self-limited growth", "575 to 650 °C": "etching"}, "°C": [100, 150, 200, 250, 300, 350, 400], "Ir in a cycle": [0, 0, 0, 0, 1.9, 1.9, 1.8], "Ir from the precursor alone, with no sink for its carbon": [0, 0, 0, 0, 0, 0, 0], "Ir from the precursor alone, if its residues can form solids, and its carbon graphite, with no barrier": [0, 0, 0, 0, 0, 0.46, 2.9], "C left in broken ligands by its first dose": [24, 25, 25, 25, 23, 22, 21], "at_250_°C_where_the_cycles_give_no_growth": {"left_on_each_nm2": {"O*": 13, "CCHCHCCCHCHC*": 1.6, "CCHCHCC*": 1.5, "CHCHCCCHCHC*": 0.3}, "most_limiting_step": "The face is still slowly filling with C, of which the doses remove less than they bring."}}, "optB88-vdW": {"outcomes": {"50 to 225 °C": "no growth of Ir, with solid IrO2 favoured", "250 to 375 °C": "self-limited growth", "400 to 650 °C": "etching"}, "°C": [100, 150, 200, 250, 300, 350, 400], "Ir in a cycle": [0.05, 0, 0, 1.7, 1.8, 1.6, -0.65], "Ir from the precursor alone, with no sink for its carbon": [0, 0, 0, 0, 0, 0, 0], "Ir from the precursor alone, if its residues can form solids, and its carbon graphite, with no barrier": [0, 0, 0, 0, 0.026, 3.2, 56], "still_changing_in_the_last_cycle": "100 °C", "earlier_cycles_that_did_grow_where_the_last_doesn't,_if_ten_or_more": {"125 °C": 15}, "where_the_layer_swings_from_cycle_to_cycle_so_that_the_last_ones'_mean_is_given": "250 °C", "C left in broken ligands by its first dose": [19, 22, 22, 22, 22, 21, 20], "at_225_°C_where_the_cycles_give_no_growth": {"left_on_each_nm2": {"O*": 13, "CCHCHCC*": 1.6, "CCHCHCCCHCHC*": 1.4, "CHCHCCCHCHC*": 0.5}, "most_limiting_step": "The face is still slowly filling with C, of which the doses remove less than they bring."}}, "RPBE": {"outcomes": {"50 to 650 °C": "etching"}, "°C": [100, 150, 200, 250, 300, 350, 400], "Ir in a cycle": [-1500, -16000000, -15000000, -14000000, -12000000, -11000000, -10000000], "Ir from the precursor alone, with no sink for its carbon": [0, 0, 0, 0, 0, 0, 0], "Ir from the precursor alone, if its residues can form solids, and its carbon graphite, with no barrier": [0, 0, 0, 0, 0, 0, 0], "C left in broken ligands by its first dose": [0, 0, 0, 0, 0, 0, 0.0069]}, "rev-vdW-DF2, if every adsorbate crowds every other": {"50 to 75 °C": "no growth of Ir, with solid IrO2 favoured", "100 to 225 °C": "no growth of Ir, with solid C favoured", "250 °C": "no growth of Ir, with solid IrO2 favoured", "275 °C": "no growth of Ir, with solid C favoured", "300 °C": "self-limited growth, with solid C favoured", "325 °C": "no growth of Ir", "350 to 650 °C": "etching"}}, "one_simulated_cycle": {"about": "Cycle 3 of rev-vdW-DF2's simulation at 300 °C, on each nm². Only the largest amounts are given.", "doses": [{"dose": "Ir(EtCp)(cod)", "gases_given_off_less_taken_up": {"H2O(g)": 7.5, "H2(g)": 3.5, "CO2(g)": 2.6, "Ir(EtCp)(cod)(g)": -1.7, "CO(g)": 0.7, "cyclo[C(CH2)CHCHCHCH](g)": 0.17}, "left_after_its_purge": {"CCHCHCCCHCHC*": 1.5, "CCHCHC*": 0.77, "cyclo[C(CH2)CHCHCHCH]*": 0.6, "CHCHCCH*": 0.12, "CCHCHCC*": 0.12}}, {"dose": "O3", "gases_given_off_less_taken_up": {"O2(g)": 24000000, "O3(g)": -16000000, "CO2(g)": 21, "H2O(g)": 6.1, "IrO3(g)": 0.015}, "left_after_its_purge": {"O*": 13}}]}, "simulated_window_up_to_400_°C": {"rev-vdW-DF2": "225 to 350 °C", "r²SCAN+rVV10": "275 to 400 °C", "optB88-vdW": "250 to 375 °C", "RPBE": "none", "agreement": "The functionals disagree on whether there is one.", "rev-vdW-DF2, if every adsorbate crowds every other": "none", "rev-vdW-DF2, if the steps whose tops weren't found have no barrier": "225 to 350 °C", "what the precursor's own deposition leaves of each window if its carbon can also become graphite with no barrier": {"rev-vdW-DF2": "225 to 300 °C", "r²SCAN+rVV10": "275 to 350 °C", "optB88-vdW": "250 to 300 °C"}, "caveat": "Within rev-vdW-DF2's window, a long dose of the precursor by itself favours solid C. It might go on decomposing on that solid, which the model can't show, so a real window may end far lower.", "solids_within_a_cycle": "At 300 °C rev-vdW-DF2 favours solid C after Ir(EtCp)(cod), by 0.56 eV an atom; and IrO2 after O3, by 0.43 eV an atom. The model keeps such atoms on top, for another dose to remove, so a real film may be less pure, or that solid."}}